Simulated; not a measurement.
{"formula": "Fe4Ni7Rh", "space_group": "P-1", "property": "plasma frequency and Fermi velocity", "method": {"name": "r²SCAN", "program": "The DFT code and BoltzTraP2 26.3.1", "known_error": "In our tests on 28 metals, its plasma frequencies missed the measured ones by 13% in the median and were mostly too high, most of all in the magnets Fe and FeSn, at 1.7 and 2.6 times the measured."}, "notes": ["BoltzTraP2 interpolated the bands from 13399 irreducible k-points. The sums over the Fermi surface are at 300 K, without spin–orbit coupling. The plasma frequency is Drude's, unscreened. All electrons are taken to have one mean free path λ, which isn't calculated. Correlations that make electrons heavier are left out.", "These are the figures of the magnetic order that is given, and can change much with that order.", "The remaining notes are on the crystal's structure and ground state.", "r²SCAN puts the magnetic metals Cr, Fe and Co too low in energy beside many of their compounds, so one that has been made can seem unstable, most of all where that element is among its competing phases.", "r²SCAN can give a metal moments that are too large, or that the real one lacks, and can choose the wrong order."], "values": {"plasma_frequency_eV": 4.94, "rms_fermi_velocity_1e5_m_per_s": 3.92, "resistivity_times_mean_free_path_1e-16_ohm_m2": 12.2, "lowest_plasma_frequency_eV": 4.74, "highest_plasma_frequency_eV": 5.26, "resistivity_times_mean_free_path_along_best_axis_1e-16_ohm_m2": 11.6, "resistivity_times_mean_free_path_along_worst_axis_1e-16_ohm_m2": 13.3, "spin_polarisation_of_current_percent": 82}, "structure": {"cell": {"a": 5.042, "b": 5.62, "c": 5.676, "alpha": 95.87, "beta": 116.74, "gamma": 102.89}, "sites": [["Fe", "2i", 0.0122, 0.3224, 0.3493], ["Fe", "2i", 0.2632, 0.6695, 0.1819], ["Ni", "1a", 0, 0, 0], ["Ni", "2i", 0.2443, 0.3409, 0.8378], ["Ni", "2i", 0.2464, 0.998, 0.4919], ["Ni", "2i", 0.4974, 0.6639, 0.6669], ["Rh", "1d", 0.5, 0, 0]], "relaxed_in": "r²SCAN", "starting_structure": "a calculated one from the Alexandria database"}, "ground_state": {"method": "r²SCAN", "program": "dft", "energy_above_hull_meV_per_atom": 65, "magnetic_order": "ferromagnetic"}, "notes_on_the_results": {"notes": ["The plasma frequency is 5.26 eV at 21° from [011], 4.79 at 6° from the normal to the bc plane and 4.74 at 21° from [01−1], with a root mean square of 4.94.", "The resistivity times λ is 11.6 × 10⁻¹⁶ Ω m² at 17° from [011], 11.8 at 11° from [110] and 13.3 at 24° from [101], with a harmonic mean of 12.2.", "The mean plasma frequency is 4.71 eV for the majority spin and 1.49 eV for the minority spin, which add in squares. In these sums the two spins have 0.14 and 0.55 states per eV and atom, with root-mean-square velocities of 8.24 and 1.33 × 10⁵ m/s. With one relaxation time, the current's spin polarisation is 82%, in favour of the majority spin."]}, "run_times": {"this_property": ["r²SCAN single point with band energies, 83 runs (12 atoms, 720 k-points, spin-polarised): from 39 s (bands at 160 k-points) to 3.0 min (bands at 319 k-points) on 16 vCPUs, summing to 96 min.", "BoltzTraP2, band interpolation and Boltzmann transport, 3 runs (12 atoms): from 30 s (14 bands, 282 irreducible k-points) to 54 s (16 bands, 2,244 irreducible k-points) on 4 vCPUs (Intel Xeon), summing to 2.1 min.", "BoltzTraP2, band interpolation and Boltzmann transport, 2 runs (12 atoms): 2.3 min (16 bands, 6,521 irreducible k-points) and 9.0 min (17 bands, 13,399 irreducible k-points) on 32 vCPUs.", "Together these used 32 vCPU-hours."]}}